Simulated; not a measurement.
{"formula": "Mg2NbN3", "space_group": "C2/c", "property": "point defect", "of": {"defect": "V on Mg's site"}, "method": {"name": "HSE06 supercell at one k-point, with the atoms held where r²SCAN left them after a search in PBEsol, and corrected for its size", "program": "VASP 6.6.1, with our DFT code for the band gap and the permittivities, and pydefect 0.10.1 for the correction", "known_error": "Twelve levels of V to Ni in five semiconductors, none an oxide or halide, lay 0.2 eV too near the valence band on average and up to 0.75."}, "notes": ["Charges from +3 to −1 were calculated, in a supercell of 72 atoms whose images lie 9.5 Å apart. There, at one mean-value k-point, away from Γ, VASP relaxed 25 defect structures with PBEsol, and then, with r²SCAN, the best at each charge that the defect held. A relaxation stops, often at its first step in the second functional, once it is predicted to gain under 4 meV more in the first or 8 meV in the second, and that gain is counted. One that runs out of steps may have up to 50 meV left. The size correction (after Kumagai and Oba) uses a static permittivity of 11 to 76 by axis.", "VASP then ran HSE06 on five of the defect's structures and on the perfect cell, with the atoms held. Those are the states that were stable in r²SCAN or might become so, with any other spin that lay lowest in PBEsol but that neither of the two could hold, and the hybrid hasn't tested any other charge. The valence-band top is the perfect cell's highest level, moved by r²SCAN's step from its k-point to the true top, and the gap of 2.3 eV is HSE06's by our DFT code.", "Where V has a partly filled d or f shell, its levels are less sure, since its structures and spins come from semilocal functionals, and a hybrid too can misplace such a shell.", "Only the nearest neighbours are listed, so longer bonds may be left out.", "The remaining notes are on the crystal's structure and ground state.", "The gap in r²SCAN is typically 20 to 30% too narrow, by our tests."], "caution": "Some of these results are doubtful; see the notes after them.", "values": {"host_band_gap_eV": 2.31, "stable_charges": [3, 2, 1, 0], "transition_levels": [{"charges": "+3/+2", "above_valence_band_eV": 0.5, "below_conduction_band_eV": 1.8}, {"charges": "+2/+1", "above_valence_band_eV": 1.16, "below_conduction_band_eV": 1.14}, {"charges": "+1/0", "above_valence_band_eV": null, "below_conduction_band_eV": null}]}, "structure": {"cell": {"a": 9.485, "b": 6.153, "c": 5.7, "beta": 117.83}, "sites": [["Mg", "8f", 0.1649, 0.0806, 0.0772], ["Nb", "4e", 0, 0.4106, 0.25], ["N", "4e", 0, 0.0995, 0.25], ["N", "8f", 0.1563, 0.4303, 0.0736]], "relaxed_in": "r²SCAN", "starting_structure": "a calculated one from the Materials Project"}, "ground_state": {"method": "r²SCAN", "program": "our DFT code", "energy_above_hull_meV_per_atom": 0, "magnetic_order": "none"}, "notes_on_the_results": {"notes": ["A carrier is widely spread in the hybrid. In so small a cell its exchange with itself and the size correction then make its level too deep, so that isn't settled.", "As the Fermi level rises through the gap, the defect's charge goes from +3 to +2, then +1, then 0. (+3/+2) lies 0.50 eV above the valence-band top and 1.80 eV below the conduction-band bottom. (+2/+1) lies 1.16 eV above the valence-band top and 1.14 eV below the conduction-band bottom. (+1/0) isn't settled, and came out 2.08 eV above the valence-band top and 0.23 eV below the conduction-band bottom. No negative state was found to be stable in the gap.", "Counting from the valence-band top, the study from r²SCAN's energies, in the same gap, has (+3/+2) at 0.90 eV; (+2/+1) at 1.32 eV; (+1/−1) at 2.16 eV.", "At a charge of +3, it has 5 N at 1.86 to 2.16 Å, where Mg had 5 N at 2.10 to 2.23 Å. At a charge of +2, with one unpaired electron and 87% of the atoms' spin on one V, it has 5 N at 1.86 to 2.18 Å, where Mg had 5 N at 2.10 to 2.23 Å. At a charge of +1, with two unpaired electrons and 84% of the atoms' spin on one V, it has 5 N at 1.97 to 2.18 Å, where Mg had 5 N at 2.10 to 2.23 Å. At a charge of 0, with one unpaired electron and 68% of the atoms' spin on one V, it has 5 N at 1.95 to 2.20 Å, where Mg had 5 N at 2.10 to 2.23 Å.", "At a charge of +3, HSE06 leaves a force of 0.7 eV/Å, net of any in the perfect cell, on an atom, so that state might gain up to some tenths of an eV by relaxing. At a charge of 0 a carrier has a wide orbital, which in so small a cell gains up to 0.15 eV too much by exchange with itself, so it may be bound that much less."]}, "run_times": {"this_property": ["Our DFT code, r²SCAN single point (12 atoms, 60 k-points): 6 s on 4 vCPUs (Intel Xeon 6975P-C).", "Our DFT code, HSE06 single point with band energies (12 atoms, 60 k-points, bands at 5 k-points): 46 s on 16 vCPUs (AMD EPYC).", "Our DFT code, r²SCAN single point with band energies (12 atoms, 5×5×5 k-mesh, bands at 4 k-points): 9 s on 4 vCPUs (AMD EPYC).", "Our DFT code, r²SCAN DFPT Γ-point phonons, permittivity and Born charges with their ground state (12 atoms, 105 k-points, further k-points of its own for the field's response): 44 s on 16 vCPUs (Intel Xeon).", "pydefect, finite-size charge corrections, 29 runs: 2 to 4 s each on 4 vCPUs (AMD EPYC), summing to 84 s.", "Its runs, timed or not, include those on the perfect crystal, and the semilocal search for the defect's structures."]}}